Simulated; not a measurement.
{"title": "SiH₃* → SiH₂* + H*, at the two atoms of one dimer (Si–SiH₃ and Si–H) on Si₀.₅Ge₀.₅(001)-2×1, strained to the lattice of Si (−2.0%)", "sort": "decomposition of an adsorbed fragment", "process": "epitaxy on Si₀.₅Ge₀.₅ from the vapour, or its doping, pretreatment or contamination", "equation": "SiH₃* → SiH₂* + H*", "surface": "Si₀.₅Ge₀.₅(001)-2×1, strained to the lattice of Si (−2.0%): rows of dimers, eight to a cell. It is clean but for the reacting site. The site is the two atoms of one dimer (Si and Si), of which the first bears SiH₃ and the second H. In the equation, * marks a group on the surface.", "series": [{"series": "decomposition of an adsorbed fragment, as the crystal changes (reaction: SiH₃* → SiH₂* + H*; face: (001)-2×1; cover of the other sites: none; other atom's group: H; strain: that of growth on Si; at the two atoms of one dimer (Si–SiH₃ and Si–H))", "what_changes": "the crystal", "here": "Si₀.₅Ge₀.₅"}, {"series": "decomposition of an adsorbed fragment, as the reaction changes (crystal: Si₀.₅Ge₀.₅; face: (001)-2×1; cover of the other sites: none; site: the two atoms of one dimer; other atom's group: H; strain: that of growth on Si)", "what_changes": "the reaction", "here": "SiH₃* → SiH₂* + H*, at the two atoms of one dimer (Si–SiH₃ and Si–H)"}], "method": {"slab": "The slab has 7 atomic layers, and was built, before its strain, at the weighted mean of the r²SCAN+rVV10 lattice constants of Si and Ge. Its atoms are in one fixed random arrangement, apart from the site's, and other arrangements would give other values. Its lowest two layers are held, as is the underside's ending of H. The top's reconstruction and cover were chosen, and weren't tested against others. For this record DFT relaxed all but the 64 held atoms of the slab's 149 (Ge₅₅Si₅₈H₃₆), in a periodic cell of 15.37 by 15.37 Å at 90° (2.36 nm²) that is 25 Å high.", "dft": "Plane-wave PAW DFT in our DFT code, with a cutoff of 510 eV (around which the plane waves fade out), the single k-point (0.25, 0.25), Gaussian smearing of 0.02 eV and a dipole correction. Structures were converged on r²SCAN+rVV10's own forces, to 0.03 eV/Å unless a doubt says otherwise, by our optimiser, in which a learned potential only chooses the next point. Each energy is then a single point with a search for lower electronic states, magnetic ones included. The values in HSE06-D3(BJ), rev-vdW-DF2 and RPBE are such single points on r²SCAN+rVV10's structures, and not those methods' own minima or saddles. RPBE has no dispersion term, so can put a state that dispersion binds, as it does a large adsorbed molecule, far too high.", "search": "Paths were searched with the potential PET-MAD (PET-MAD-S 1.6, learned from r²SCAN without spin), with D3(BJ) added. From 13 choices of reacting atoms it relaxed 97 poses with the bonds half made, tried to climb from 17 of them to saddles, and drove the bonds from 10 other starts, and found 6 paths, repeats included. The choices were of these sorts: the group's H moves to a surface Ge atom that is two bonds from its site, and its Si atom bonds to a surface Si atom that is bonded to its site; the group's H moves to a surface Ge atom that is two bonds from its site, and its Si atom bonds to a surface Si atom that is two bonds from its site; the group's H moves to a surface Ge atom that is two bonds from its site, and its Si atom bonds to a surface Si atom that is three or more bonds from its site; the group's H moves to a surface Si atom that is two bonds from its site, and its Si atom bonds to a surface Si atom that is bonded to its site; the group's H moves to a surface Si atom that is two bonds from its site, and its Si atom bonds to a surface Ge atom that is two bonds from its site; the group's H moves to a surface Si atom that is two bonds from its site, and its Si atom bonds to a surface Si atom that is three or more bonds from its site; the group's H moves to a surface Si atom that is three or more bonds from its site, and its Si atom bonds to a surface Si atom that is bonded to its site; the group's H moves to a surface Si atom that is three or more bonds from its site, and its Si atom bonds to a surface Ge atom that is two bonds from its site; and 2 more. 4 of the lowest paths were then tried in DFT. The record gives one that runs downhill from the gas if there is one, and otherwise the lowest, preferring those without side reactions. Each saddle has a negative curvature in DFT, and was followed down on both sides. A lower path, or another reaction altogether, may exist.", "zero_point_terms": "They are harmonic, from the vibrations of 13 atoms at and around the reacting bonds, with all the others held. Each is for r²SCAN+rVV10's own states, and needn't suit a method whose value is between others.", "warnings": "The optimiser's points go through the program's interface for dynamics, which can warn of a trajectory's energy whenever the search jumps to an unrelated structure. A real change of electronic state at a given structure shows against its single point, and is then listed as a doubt."}, "known_errors": ["This sort of step missed our check against measurements. Against a barrier that we estimated from the measured lifetime of SiH₃ on Si(001) and an assumed prefactor, with zero-point terms added and the lowest of our mechanisms, r²SCAN+rVV10 was 0.34 eV too low (36% of its size). On the same structures the error was 0.34 eV (37%) in HSE06-D3(BJ), 0.53 eV (56%) in rev-vdW-DF2, 0.40 eV (43%) in RPBE.", "In 94 random steps of this kind, a second search with two to four times the tries found a path more than 0.1 eV lower, or one with no barrier, in 6, where barriers averaged 1.0 eV. Six slower ones hadn't ended, and neither search can find a mechanism that wasn't among its routes.", "On our structures, mostly of non-metals, VASP's single points repeated 133 of r²SCAN+rVV10's barriers to 0.008 eV on average (1% of their mean size), and 159 reaction energies to 0.012 eV (1%). A finer k-mesh moved such values by under 0.01 eV on average (under 1%), and by 0.17 eV at most.", "Energies are electronic ones, extrapolated to no smearing, with no zero-point, thermal or entropy terms and no spin–orbit coupling. They hold for this slab and coverage, and the slab's size wasn't varied for this case."], "doubts": ["Some of these results are doubtful; see the notes after them."], "reacting_bonds": {"site_and_mechanism": "the group's H moves to a surface Si atom that is three or more bonds from its site, and its Si atom bonds to a surface Ge atom that is two bonds from its site", "bonds_to_form": ["H147–Si10", "Si146–Ge7"], "bonds_to_break": ["Si146–H147"]}, "outcome": "Two saddles were found on the path.", "values": [{"quantity": "barrier", "definition": "The energy of saddle 1 less that of the surface before the step. It's the path's largest rise from a minimum to a later saddle.", "eV": {"r²SCAN+rVV10": 0.99, "HSE06-D3(BJ)": 1.11, "rev-vdW-DF2": 1.17, "RPBE": 1.29}, "agreement": "The slab's 3 methods with dispersion span 0.18 eV, or 18% of r²SCAN+rVV10's value.", "zero_point_term_to_add_eV": {"r²SCAN+rVV10": -0.11}}, {"quantity": "reverse barrier", "definition": "The energy of saddle 1 less that of the path's end. It's the largest such rise on the way back from the path's end.", "eV": {"r²SCAN+rVV10": 1.12, "HSE06-D3(BJ)": 1.08, "rev-vdW-DF2": 0.85, "RPBE": 0.9}, "agreement": "The slab's 3 methods with dispersion span 0.27 eV, or 24% of r²SCAN+rVV10's value.", "zero_point_term_to_add_eV": {"r²SCAN+rVV10": -0.12}}, {"quantity": "reaction energy", "definition": "The energy of the path's end less that of the surface before the step. It's negative where the step releases energy. The product is the minimum in which this path ends, relaxed again from a start with unpaired spins, and may not be the lowest.", "eV": {"r²SCAN+rVV10": -0.13, "HSE06-D3(BJ)": 0.03, "rev-vdW-DF2": 0.31, "RPBE": 0.39}, "agreement": "The slab's 3 methods with dispersion disagree on the sign, and span 0.44 eV, or 338% of r²SCAN+rVV10's value. RPBE, without dispersion, has the opposite sign to r²SCAN+rVV10.", "zero_point_term_to_add_eV": {"r²SCAN+rVV10": 0.01}}, {"quantity": "reaction energy to the lowest product found", "definition": "The same equation's energy, to the lowest product of a separate search over sites and conformers, which was built by rule and relaxed by DFT. No path to that product was calculated. This case's series take this value. Its route or site, before it relaxed: the group's Si atom bridges to a Si atom of the next dimer along the row, and what it loses takes that dimer's other atom. In it Si15 is bonded to Si27, Si31, Si146 and Ge16; Ge16 is bonded to H147, Ge28, Si15 and Ge32; Si146 is bonded to H149, H148, Si15 and Si11; H147 is bonded to Ge16.", "eV": {"r²SCAN+rVV10": -0.67, "HSE06-D3(BJ)": -0.61, "rev-vdW-DF2": -0.5, "RPBE": -0.45}, "agreement": "The slab's 3 methods with dispersion agree on the sign, and span 0.17 eV, or 25% of r²SCAN+rVV10's value. RPBE, without dispersion, has the same sign as r²SCAN+rVV10."}], "rate_constants": {"about": "log₁₀ of rates in s⁻¹ over one saddle at one site, by harmonic transition-state theory. Each takes its method's energies, and r²SCAN+rVV10's quantum vibrations of the atoms that the zero-point terms cover, with those under 50 cm⁻¹ raised to that. The spread is that of the methods with dispersion. It isn't the whole error, since tunnelling, other paths, anharmonic motion and the other atoms' entropy are left out. None is given where a barrier is too low for the theory, or from a molecule that the method binds by under 3kT. They haven't been checked against measurements, and aren't rates of growth or etching.", "tables": [{"of": "From the surface before the step over saddle 1.", "rates": [{"celsius": 400, "log10_per_second": {"r²SCAN+rVV10": 5.6, "HSE06-D3(BJ)": 4.7, "rev-vdW-DF2": 4.3, "RPBE": 3.3}, "spread_in_decades": 1.3}, {"celsius": 600, "log10_per_second": {"r²SCAN+rVV10": 7.1, "HSE06-D3(BJ)": 6.5, "rev-vdW-DF2": 6.2, "RPBE": 5.4}, "spread_in_decades": 0.9}, {"celsius": 800, "log10_per_second": {"r²SCAN+rVV10": 8.2, "HSE06-D3(BJ)": 7.6, "rev-vdW-DF2": 7.4, "RPBE": 6.8}, "spread_in_decades": 0.8}, {"celsius": 1000, "log10_per_second": {"r²SCAN+rVV10": 8.8, "HSE06-D3(BJ)": 8.4, "rev-vdW-DF2": 8.2, "RPBE": 7.7}, "spread_in_decades": 0.6}]}, {"of": "Backwards from the path's end over saddle 1.", "rates": [{"celsius": 400, "log10_per_second": {"r²SCAN+rVV10": 6.1, "HSE06-D3(BJ)": 6.4, "rev-vdW-DF2": 8.1, "RPBE": 7.8}, "spread_in_decades": 2.0}, {"celsius": 600, "log10_per_second": {"r²SCAN+rVV10": 7.9, "HSE06-D3(BJ)": 8.1, "rev-vdW-DF2": 9.5, "RPBE": 9.2}, "spread_in_decades": 1.6}, {"celsius": 800, "log10_per_second": {"r²SCAN+rVV10": 9.1, "HSE06-D3(BJ)": 9.3, "rev-vdW-DF2": 10.3, "RPBE": 10.1}, "spread_in_decades": 1.2}, {"celsius": 1000, "log10_per_second": {"r²SCAN+rVV10": 9.9, "HSE06-D3(BJ)": 10.0, "rev-vdW-DF2": 10.9, "RPBE": 10.8}, "spread_in_decades": 1.0}]}]}, "notes": ["Where two minima follow each other on the path, the saddle between them wasn't located. They can differ in conformation or in bonding.", "Some of this surface's bare mixed dimers have Si up, as a row's tilts were started alternating. ", "HSE06-D3(BJ)'s values are less sure, since the program warned of the surface before the step, saddle 1, saddle 2 and the path's end (dispersion reference change)."], "states": {"about": "All of these are r²SCAN+rVV10's, unless a key names another method. An atom's number is its place in the cell, and a bonded neighbour is any atom within about 1.3 times the sum of the covalent radii, which at a saddle can be a mere contact. Energies count from the surface before the step, with any arriving gas far away. An imaginary wavenumber is from DFT's curvature along a direction that the optimiser's model gave, so its size is a lower limit. Stiff vibrations are the harmonic ones above 1300 cm⁻¹, of the atoms around the reacting bonds alone. Bader's charges are left out where their basins were doubtful, and on a slab with covalent bonds between like atoms, where their signs can mislead. Löwdin's are on another scale, and are too positive by the electrons that their orbitals miss, as their mean shows. Atoms' moments are Hirshfeld's. A slab's gap and edges are those of the whole thin slab at its k-points, surface states and underside included, so they aren't the material's own. Those points omit Γ, so they can overstate even the slab's gap, and serve only to compare states. The dipole is the whole cell's, and is positive where its positive end is on top.", "in_order": [{"state": "the surface before the step", "is": "a minimum", "energy_eV": 0.0, "lengths_Å": {"H147–Si10": 4.04, "Si146–Ge7": 4.41, "Si146–H147": 1.49}, "stiff_vibrations_per_cm": [2188, 2209, 2219], "bonded_neighbours_Å": {"Ge7": "Si8 2.42, Ge19 2.51, Ge23 2.52", "Si10": "Si26 2.33, Si9 2.34, Ge22 2.35", "Si146": "H149 1.48, H148 1.49, H147 1.49, Si11 2.34", "H147": "Si146 1.49"}, "loewdin_charges_e": {"Ge7": -0.12, "Si10": 0.25, "Si146": 0.41, "H147": -0.07, "mean of all atoms": 0.04}, "gap_eV": {"r²SCAN+rVV10": 0.8, "HSE06-D3(BJ)": 1.19}, "band_edges_from_the_vacuum_eV": {"r²SCAN+rVV10": {"highest_filled": -5.19, "lowest_empty": -4.39}, "HSE06-D3(BJ)": {"highest_filled": -5.34, "lowest_empty": -4.16}}, "dipole_e_Å": -0.13}, {"state": "the path's start", "is": "a minimum", "energy_eV": 0.0, "lengths_Å": {"H147–Si10": 4.11, "Si146–Ge7": 4.42, "Si146–H147": 1.49}}, {"state": "saddle 1", "is": "a saddle", "energy_eV": 0.99, "lengths_Å": {"H147–Si10": 1.65, "Si146–Ge7": 4.49, "Si146–H147": 2.0}, "angles_deg": {"Si146–H147–Si10": 152, "H147–Si146–Ge7": 109}, "imaginary_wavenumber_per_cm": 851, "stiff_vibrations_per_cm": [2180, 2207], "bonded_neighbours_Å": {"Ge7": "Si8 2.42, Ge19 2.51, Ge23 2.52", "Si10": "H147 1.65, Si26 2.33, Si9 2.43, Ge22 2.38", "Si146": "H149 1.49, H148 1.49, Si11 2.35", "H147": "Si10 1.65"}, "loewdin_charges_e": {"Ge7": -0.12, "Si10": 0.16, "Si146": 0.34, "H147": -0.07, "mean of all atoms": 0.03}, "moments_muB": {"cell": 2.0, "Si9": 0.62, "Si146": 0.38, "Si10": 0.25}, "gap_eV": {"r²SCAN+rVV10": 0.64, "HSE06-D3(BJ)": 0.91}, "dipole_e_Å": -0.04}, {"state": "intermediate 1", "is": "a minimum", "energy_eV": 0.61, "lengths_Å": {"H147–Si10": 1.49, "Si146–Ge7": 4.39, "Si146–H147": 3.82}}, {"state": "intermediate 2", "is": "a minimum", "energy_eV": 0.62, "lengths_Å": {"H147–Si10": 1.49, "Si146–Ge7": 4.1, "Si146–H147": 4.08}}, {"state": "saddle 2", "is": "a saddle", "energy_eV": 0.65, "lengths_Å": {"H147–Si10": 1.49, "Si146–Ge7": 3.34, "Si146–H147": 4.25}, "angles_deg": {"Si146–H147–Si10": 115, "H147–Si146–Ge7": 107}, "imaginary_wavenumber_per_cm": 68, "stiff_vibrations_per_cm": [2159, 2170, 2200], "bonded_neighbours_Å": {"Ge7": "Si8 2.43, Ge23 2.51, Ge19 2.56", "Si10": "H147 1.49, Si26 2.35, Si9 2.39, Ge22 2.39", "Si146": "H149 1.49, H148 1.49, Si11 2.31", "H147": "Si10 1.49"}, "loewdin_charges_e": {"Ge7": -0.12, "Si10": 0.18, "Si146": 0.29, "H147": -0.04, "mean of all atoms": 0.03}, "moments_muB": {"cell": 0.0, "Si9": 0.58, "Si146": -0.58}, "gap_eV": {"r²SCAN+rVV10": 0.63, "HSE06-D3(BJ)": 0.92}, "dipole_e_Å": -0.07}, {"state": "the path's end", "is": "a minimum", "energy_eV": -0.13, "lengths_Å": {"H147–Si10": 1.49, "Si146–Ge7": 2.46, "Si146–H147": 4.45}, "stiff_vibrations_per_cm": [2153, 2157, 2176], "bonded_neighbours_Å": {"Ge7": "Si8 2.43, Si146 2.46, Ge23 2.44, Ge19 2.51", "Si10": "H147 1.49, Si26 2.35, Si9 2.39, Ge22 2.39", "Si146": "H148 1.49, H149 1.49, Si11 2.40, Ge7 2.46", "H147": "Si10 1.49"}, "loewdin_charges_e": {"Ge7": -0.04, "Si10": 0.18, "Si146": 0.38, "H147": -0.04, "mean of all atoms": 0.03}, "moments_muB": {"cell": 0.0, "Si8": 0.59, "Si9": -0.58}, "gap_eV": {"r²SCAN+rVV10": 0.74, "HSE06-D3(BJ)": 1.07}, "dipole_e_Å": -0.03}]}, "structures": {"about": "Positions in Å of the reacting groups and the atoms that hold them, with the vacuum along +z. The slab is periodic in its plane, so two bonded atoms may be printed a cell apart. The minima and saddles are r²SCAN+rVV10's.", "the path's start": "Ge7 8.27 3.83 15.79; Si8 10.52 3.82 14.87; Si9 0.57 7.78 15.53; Si10 2.80 7.70 14.82; Si11 8.36 7.76 15.31; Ge19 7.77 2.01 14.13; Ge22 3.76 5.64 14.22; Ge23 7.82 5.71 14.18; Si26 3.68 9.70 14.03; Si146 7.48 7.84 17.47; H147 6.00 8.00 17.38; H148 7.77 6.57 18.18; H149 8.04 8.97 18.25", "saddle 1": "Ge7 8.25 3.85 15.77; Si8 10.50 3.82 14.88; Si9 0.91 7.75 15.27; Si10 3.34 7.75 15.22; Si11 8.16 7.76 15.28; Ge19 7.76 2.01 14.13; Ge22 3.76 5.68 14.12; Ge23 7.80 5.70 14.12; Si26 3.71 9.71 14.00; Si146 6.46 7.81 16.90; H147 4.54 7.82 16.35; H148 6.36 6.57 17.71; H149 6.41 9.00 17.78", "saddle 2": "Ge7 8.26 3.97 15.80; Si8 10.51 3.84 14.89; Si9 0.76 7.74 15.21; Si10 3.16 7.76 15.28; Si11 8.39 7.73 15.29; Ge19 7.75 2.05 14.19; Ge22 3.74 5.72 14.18; Ge23 7.84 5.74 14.07; Si26 3.68 9.69 14.06; Si146 7.71 6.89 17.33; H147 3.62 7.83 16.70; H148 8.16 7.51 18.60; H149 6.25 6.60 17.39", "the path's end": "Ge7 8.48 4.10 15.42; Si8 10.89 3.85 15.28; Si9 0.78 7.73 15.21; Si10 3.17 7.76 15.28; Si11 8.41 7.56 15.30; Ge19 7.72 2.02 14.25; Ge22 3.77 5.71 14.19; Ge23 7.90 5.81 13.77; Si26 3.68 9.69 14.05; Si146 7.65 5.90 16.86; H147 3.64 7.83 16.69; H148 8.02 5.94 18.30; H149 6.16 5.85 16.76"}, "notes_on_the_results": {"doubts": ["A further relaxation, which began with an unpaired electron on each lone dangling bond, lowered the path's end by 0.20 eV in r²SCAN+rVV10, and the values use that form. The way to it wasn't calculated, and any other state with two such bonds may be too high by about as much.", "The program warned of the lowest product in HSE06-D3(BJ) (dispersion reference change).", "Another proposed path, which might be lower, came to nothing in DFT. The path has a hump, at which no saddle was found.", "The total spin changes between the path's start and saddle 1. The crossing between the spin states wasn't calculated, and may lie higher or slow the step.", "The total spin changes between saddle 1 and intermediate 1. The crossing between the spin states wasn't calculated, and may lie higher or slow the step.", "The single point of saddle 1 has a force of 0.15 eV/Å, where the run that made its structure had 0.02.", "The program warned of the electronic state or energy of saddle 1 (uncompensated moments)."]}, "run_times": ["relaxations with the learned potential PET-MAD and D3(BJ) (149 atoms): 92 s on 8 vCPUs (AMD EPYC).", "r²SCAN+rVV10 relaxation in our DFT code, with the learned potential PET-MAD choosing the steps, 17 runs (149 to 151 atoms): 84 to 449 s each on 16 vCPUs (AMD EPYC, Intel Xeon, Intel Xeon 6975P-C).", "r²SCAN+rVV10 single point in our DFT code, with a search for lower electronic states, 24 runs (149 atoms): 211 to 815 s each on 16 vCPUs (AMD EPYC, Intel Xeon, Intel Xeon 6975P-C).", "search for the step's paths with the learned potential PET-MAD and D3(BJ) (149 atoms): 3,316 s on 16 vCPUs (AMD EPYC).", "r²SCAN+rVV10 search for saddles and their ends in our DFT code, with the learned potential PET-MAD choosing the steps, 3 runs (149 atoms): 6,917 to 54,574 s each on 16 vCPUs (AMD EPYC, Intel Xeon).", "rev-vdW-DF2 single point in our DFT code, with a search for lower electronic states, 2 runs (149 atoms): 102 to 236 s each on 16 vCPUs (AMD EPYC, Intel Xeon).", "RPBE single point in our DFT code, with a search for lower electronic states, 2 runs (149 atoms): 87 to 90 s each on 16 vCPUs (AMD EPYC).", "HSE06-D3(BJ) single point in our DFT code, with a search for lower electronic states, 2 runs (149 atoms): 28 s each on one H100.", "rev-vdW-DF2 single points on 3 structures in our DFT code, with a search for lower electronic states (149 atoms): 1,120 s on 16 vCPUs (Intel Xeon).", "RPBE single points on 3 structures in our DFT code, with a search for lower electronic states (149 atoms): 613 s on 16 vCPUs (AMD EPYC).", "HSE06-D3(BJ) single points on 3 structures in our DFT code, with a search for lower electronic states (149 atoms): 94 s on one H100.", "r²SCAN+rVV10 force constants by finite differences in our DFT code, 4 runs (149 atoms): 1,936 to 7,732 s each on 16 vCPUs (AMD EPYC, Intel Xeon).", "search for the lowest product with the learned potential PET-MAD and D3(BJ) (149 atoms): 329 s on 16 vCPUs (AMD EPYC)."]}